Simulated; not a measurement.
{"formula": "Nb2VRh", "space_group": "P4_2/mmc", "property": "orbital make-up of the electronic states", "method": {"name": "r²SCAN, with Löwdin's projections of the states", "program": "our DFT code", "known_error": "In our tests on 61 crystals, our DFT code and VASP agreed within 0.05 eV on a centre and 1 point on a share nine times in ten, but another choice of orbitals often changes a share by 10 to 60% of itself, and typically moves a centre by 0.1 eV, or by 0.3 for an early metal's d and 0.7 for a metal's p."}, "notes": ["Our DFT code projects the states on free atoms' orbitals, made orthogonal by Löwdin's method, and our own script averages over energy, so counts and shares are approximate.", "A shell's centre is the mean energy of the middle 80% of its filled states, over all its element's atoms, and its marks are the means around their 10% and 90% points. Its count includes its share of the bonds, so a formally empty shell has one too.", "Energies are from the Fermi level, and states are counted down to −12 eV, or −17 for Nb 4d and V 3d. A shell may have gaps between its marks, so its centre is a mean and needn't be a level. Weight in a distant band can pull a mark far out, and the centre too.", "Densities of states are of both spins, and are converged to about 5%, except beside narrow peaks and in dips. Those at the Fermi level are averaged over about 0.1 eV, so beside a steep edge they take in its tail.", "The rest of the states lies in shells that aren't named, such as most elements' outer s, or in no orbital, as between the atoms. Most metals' empty p shells aren't projected on, so their neighbours' counts and shares take in part of that weight."], "caution": "The crystal's structure or ground state is in some doubt; see the notes after the results.", "structure": {"cell": {"a": 5.054, "c": 5.016}, "sites": [["Nb", "4j", 0.2521, 0, 0], ["V", "2f", 0.5, 0.5, 0.25], ["Rh", "2c", 0, 0.5, 0]], "relaxed_in": "r²SCAN", "starting_structure": "a calculated one from the Open Quantum Materials Database"}, "values": {"filled_shells": {"Nb 4d": {"electrons_per_atom": 4.3, "centre_eV": -2.3, "lower_mark_eV": -4.4, "upper_mark_eV": -0.6}, "V 3d": {"electrons_per_atom": 3.8, "centre_eV": -1.4, "lower_mark_eV": -3.6, "upper_mark_eV": -0.3}, "Rh 4d": {"electrons_per_atom": 8.1, "centre_eV": -3.19, "lower_mark_eV": -4.3, "upper_mark_eV": -1.3}}, "states_at_the_fermi_level_per_eV_per_atom": 0.78, "mean_states_per_eV_per_atom_in_ranges_from_the_fermi_level": {"−1.5 to 0 eV": 1.2, "−0.3 to 0 eV": 0.96, "0 to 0.3 eV": 0.64, "0 to 1.5 eV": 0.95}, "shares_at_the_fermi_level_percent": {"V 3d": 38, "Nb 4d": 37, "Rh 4d": 14, "the rest": 10}, "states_at_the_fermi_level_per_eV_per_atom_of_its_element": {"Nb 4d": 0.58, "V 3d": 1.17, "Rh 4d": 0.45}}, "ground_state": {"method": "r²SCAN", "program": "our DFT code", "energy_above_hull_meV_per_atom": 64, "magnetic_order": "antiferromagnetic"}, "notes_on_the_results": {"notes": ["Within 1.5 eV of the Fermi level the density of states, per eV and atom and averaged over about 0.1 eV, is highest (1.54) at −1.30 eV. It stays above half of that from −2.03 to +0.03 eV, which reaches beyond those 1.5 eV. Within 1.5 eV of the Fermi level it is lowest (0.45) at the upper end of that range.", "The remaining notes are on the crystal's structure and ground state.", "Only some starts reach its moments, and DFT often gives such a metal moments that the real one lacks, so this one's may not be real."]}, "run_times": {"this_property": ["Our DFT code, r²SCAN single point with density of states (8 atoms, 7×7×7 k-mesh, 13×13×13 k-mesh for the density of states, spin-polarised): 70 s on 16 vCPUs (Intel Xeon)."]}}